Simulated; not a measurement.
{"formula": "Mg3NiPt12", "space_group": "P4/mmm", "property": "magnetic moments under pressure", "method": {"name": "r²SCAN, from cells of slightly less and more volume with the shape and atoms relaxed, at 0 K", "program": "dft", "known_error": "In our tests of r²SCAN on three strongly magnetic metals, the net moment's fall with pressure was within 12% of the measured one in two of them, but three times too small in YFe₂, and in 29 crystals whose d ln m/d ln V was 1 or more, another meta-GGA found no magnetic order in half, and typically differed by a factor of two in the rest."}, "notes": ["The values leave out spin–orbit coupling.", "The remaining notes are on the crystal's structure and ground state.", "r²SCAN can give a metal moments that are too large, or that the real one lacks, and can choose the wrong order."], "caution": "Some of these results are doubtful; see the notes after them.", "structure": {"cell": {"a": 3.908, "c": 15.646}, "sites": [["Mg", "1a", 0, 0, 0], ["Mg", "2g", 0, 0, 0.2516], ["Ni", "1b", 0, 0, 0.5], ["Pt", "1c", 0.5, 0.5, 0], ["Pt", "1d", 0.5, 0.5, 0.5], ["Pt", "2h", 0.5, 0.5, 0.2527], ["Pt", "4i", 0, 0.5, 0.126], ["Pt", "4i", 0, 0.5, 0.3793]], "relaxed_in": "r²SCAN", "starting_structure": "a calculated one from the Alexandria database"}, "values": {"log_moment_slope_with_log_volume": 2.09, "hydrostatic_bulk_modulus_GPa": 215}, "ground_state": {"method": "r²SCAN", "program": "dft", "energy_above_hull_meV_per_atom": 5, "magnetic_order": "antiferromagnetic"}, "notes_on_the_results": {"notes": ["With 2% less and more volume (steps of 0.02 in ln V), and the shape and atoms relaxed, in the same magnetic order, the pressure changes by +4.52 and −4.07 GPa, which is a bulk modulus of 215 GPa. Each 1% of volume changes a by 0.33% and c by 0.33%.", "The integral of the spin density's size, which is 0.08 μB per atom, changes by −4.45% when squeezed and by +3.92% when stretched, so d ln m/d ln V is 2.09.", "Its elastic constants didn't settle whether the structure is mechanically stable, and these results are for it with its symmetry kept."]}, "run_times": {"this_property": ["r²SCAN relaxation in a fixed cell, 7 runs (32 atoms, 243 k-points, spin-polarised): from 1.8 min (2 steps) to 3.8 min (3 steps) on 16 vCPUs (Intel Xeon), summing to 20 min."]}}